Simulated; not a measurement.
{"material": "I4/m Ta₄N₅(100) on Pmmn TaNi₃(010)", "family": "joints between two conductors", "design": {"substrate": "TaNi3", "film": "Ta4N5", "fit": 1}, "method": "One abrupt interface between two stoichiometric slabs in vacuum, at 0 K, with the film strained to the substrate. Indices are on the axes of each space group's standard setting. Each crystal was relaxed beforehand in r²SCAN+rVV10 in VASP. The learned potential PET-MAD ranked its faces and endings, and with D3 chose the arrangement, and but for magnetic metals and some other magnets set the film's thinning and inner displacements and each slab's far face, which DFT holds as they are. r²SCAN+rVV10 in our DFT code (PAW, 480 eV, dipole correction) relaxed up to 6 Å on each side of the interface, and the same atoms of each slab alone, for up to three pairs of endings. The values are those of the pair with the highest work of separation less the cost of its two cuts, which is the potential's less what the bare slabs gain in DFT.", "check_against_measurements": {"summary": "The works were compared with published values for 30 pairs. The 6 pairs of solid elements, whose values rest on estimated surface energies, were 0.27 J/m² off (root mean square), but the 24 of a metal on a carbide, nitride or boride, mostly measured as liquid drops and then raised by 28% (the median by which the solid metals' calculated surface energies exceed their liquids' measured surface tensions), were 1.3 J/m² too high on average, and their differences hardly beat predicting none (1.15 against 1.26 J/m²). The work functions of 41 faces, nearly all of elements, were 0.31 eV off, and 0.11 eV too low on average. Works between other compounds, and the distance, are unchecked. About a fifth of the library was added after this comparison: most of its magnets, ordered alloys and semimetals, every crystal of over 24 atoms, and those with Pr, Nd or a noble gas.", "properties": {"work of separation": {"bar": "missed, with an error in a change of 1.18 J/m², against a bar of 0.45 and 1.44 for predicting no change", "least_change_taken_as_resolved": "1.45 J/m²"}, "contact potential": {"bar": "missed, with an error in a change of 0.41 eV, against a bar of 0.30 and 0.82 for predicting no change", "least_change_taken_as_resolved": "0.45 eV"}}}, "warnings": ["Nothing tests how far the two crystals would react in time, or whether this interface could be grown. Other faces, endings or oxygen contents can give very different values."], "substrate": {"formula": "TaNi3", "space_group": "Pmmn", "lattice_lengths_A": [4.198, 5.043, 4.493], "face": "(010)", "cells_in_the_ending": 1, "outer_planes_before_relaxing": "Ni₂, TaNi at 1.3 Å, Ni₂ at 2.5 Å", "on_the_relaxed_bare_face": "each element's outermost atom lies at a depth of 0.0 Å for Ni and 1.2 Å for Ta", "bare_work_function_eV": 4.77}, "film": {"formula": "Ta4N5", "space_group": "I4/m", "lattice_lengths_A": [6.849, 6.849, 4.263], "face": "(100)", "cells_in_the_ending": 1, "outer_planes_before_relaxing": "TaN, TaN at 0.8 Å, TaN at 1.4 Å, TaN at 2.1 Å", "on_the_relaxed_bare_face": "each element's outermost atom lies at a depth of 0.0 Å for N and 0.3 Å for Ta", "note": "The lattice lengths are the unstrained crystal's, and the bare levels the strained film's.", "bare_work_function_eV": 3.45}, "fit": "2 cells of Ta₄N₅(100) on 3 of TaNi₃(010), with [001] along [100], in 56.6 Å² and 132 atoms; the film is strained by −1.5% and −1.6% in the plane and +1.5% along its normal", "values": {"work_of_separation_J_per_m2": 3.96, "shortest_distance_across_A": 1.87, "contact_potential_eV": -1.32}, "standard_errors": {"work_of_separation_J_per_m2": 0.03, "contact_potential_eV": 0.17, "shortest_distance_across_A": 0.02}, "definitions": {"work_of_separation_J_per_m2": "The energy to part the interface into two relaxed slabs, with the film still strained.", "shortest_distance_across_A": "The shortest distance between an atom of the substrate and one of the film.", "contact_potential_eV": "The film's work function less the substrate's, on the bare faces that join.", "standard_errors": "Rough allowances for tied endings, a field in a slab, charge in r²SCAN's bands or a semimetal's gap on the k-mesh. They aren't statistical, and leave out the method's own error."}, "search": ["the learned potential PET-MAD, with D3's dispersion, relaxed 96 placings of 6 pairs of endings, and has a work of separation of 3.77 J/m² for this one", "TaNi₃ ends, before relaxing and in one cell of its face, in Ni₂, TaNi at 1.3 Å, Ni₂ at 2.5 Å", "Ta₄N₅ ends, before relaxing and in one cell of its face, in TaN, TaN at 0.8 Å, TaN at 1.4 Å, TaN at 2.1 Å"], "other_endings": ["in the same DFT with TaNi₃ ending in Ni, TaNi at 1.3 Å, Ni₂ at 2.5 Å (the cut goes through a plane of Ni₂, and leaves it partly filled, with Ni), which ranks 0.18 J/m² behind: contact potential −0.97 eV and work of separation 4.03 J/m², with a bare work function of 4.42 eV for TaNi₃ and N–Ni nearest across (its joined cell's furthest atom, of Ni, moved 2.63 Å; less sure, for a rearranged joined cell)", "in the same DFT with TaNi₃ ending in TaNi, Ni₂ at 1.3 Å, TaNi at 2.5 Å, which ranks 0.21 J/m² behind: contact potential −0.42 eV and work of separation 3.74 J/m², with a bare work function of 3.87 eV for TaNi₃ and N–Ni nearest across (its joined cell's furthest atom, of Ta, moved 1.10 Å)", "another pair of endings ties with the first, in this ranking or in the potential's alone, so its values could have come first"], "bonding": "shortest distance across 1.87 Å (N–Ni, the film's atom first); contacts within 1.17 times their covalent radii and 0.7 Å of both atoms' shortest: N–Ni 7.1 per nm² at 1.87–2.02 Å, Ta–Ni 14.1 per nm² at 2.34–3.09 Å, N–Ta 1.8 per nm² at 2.42 Å, Ta–Ta 1.8 per nm² at 2.80 Å", "structure": {"cell_A": [[4.198, 0.0, 0.0], [0.0, 13.478, 0.0], [0.0, 0.0, 40.32]], "symbols": "Ta Ni Ni Ni Ta Ni Ni Ni Ta Ni Ni Ni Ta Ni Ni Ni Ta Ni Ni Ni Ta Ni Ni Ni Ta Ni Ni Ni Ta Ni Ni Ni Ta Ni Ni Ni Ta Ni Ni Ni Ta Ni Ni Ni Ta Ni Ni Ni Ta Ni Ni Ni Ta Ni Ni Ni Ta Ni Ni Ni N N Ta N Ta Ta N Ta N N N Ta N Ta Ta N Ta N N N Ta N Ta Ta N Ta N N N Ta N Ta Ta N Ta N N N Ta N Ta Ta N Ta N N N Ta N Ta Ta N Ta N N N Ta N Ta Ta N Ta N N N Ta N Ta Ta N Ta N", "substrate_atoms": 60, "positions_from_the_learned_potential_A": [[2.1, 3.85, 7.33], [4.2, 0.77, 7.22], [2.1, 1.55, 8.41], [4.2, 2.94, 8.41], [4.19, 0.68, 9.68], [2.1, 3.68, 9.7], [4.2, 2.96, 10.96], [2.1, 1.54, 10.98], [2.1, 3.82, 12.23], [0.0, 0.81, 12.23], [2.1, 1.56, 13.46], [0.0, 2.97, 13.51], [0.0, 0.7, 14.74], [2.1, 3.71, 14.78], [0.0, 3.01, 16.05], [2.1, 1.59, 15.94], [2.1, 3.76, 17.37], [0.0, 0.86, 17.21], [2.11, 1.42, 18.43], [0.01, 2.76, 18.59], [2.1, 8.34, 7.33], [4.2, 5.26, 7.22], [2.1, 6.04, 8.41], [4.2, 7.43, 8.41], [4.19, 5.17, 9.68], [2.1, 8.18, 9.7], [4.2, 7.45, 10.96], [2.1, 6.03, 10.98], [2.1, 8.31, 12.23], [0.0, 5.31, 12.23], [2.1, 6.02, 13.49], [0.0, 7.45, 13.5], [0.0, 5.18, 14.77], [2.1, 8.15, 14.73], [0.0, 7.42, 16.04], [2.1, 5.98, 16.06], [2.1, 8.31, 17.15], [0.0, 5.28, 17.38], [2.1, 6.07, 18.55], [4.2, 7.44, 18.65], [2.1, 12.84, 7.33], [4.2, 9.75, 7.22], [2.1, 10.54, 8.41], [4.2, 11.92, 8.41], [4.19, 9.67, 9.68], [2.1, 12.67, 9.7], [4.2, 11.95, 10.96], [2.1, 10.53, 10.98], [2.1, 12.8, 12.23], [0.0, 9.8, 12.23], [2.1, 10.51, 13.48], [0.0, 11.93, 13.48], [0.0, 9.65, 14.79], [2.1, 12.67, 14.68], [0.0, 11.96, 15.96], [2.1, 10.54, 16.0], [2.1, 12.86, 17.11], [0.0, 9.83, 17.39], [2.1, 10.82, 18.41], [0.0, 12.36, 18.46], [4.2, 0.17, 33.1], [2.1, 2.11, 32.46], [0.0, 1.97, 32.33], [0.0, 4.03, 32.07], [2.1, 3.98, 31.54], [4.19, 5.99, 31.51], [2.09, 6.03, 31.02], [2.1, 1.36, 30.39], [4.2, 1.25, 30.43], [2.1, 3.36, 29.71], [4.2, 5.42, 29.06], [2.1, 5.3, 28.93], [2.1, 0.6, 28.27], [0.0, 0.67, 28.24], [2.09, 2.68, 27.73], [4.2, 2.71, 27.53], [0.0, 4.84, 26.98], [2.1, 4.68, 26.84], [4.2, 13.47, 26.23], [2.1, 2.03, 25.61], [4.2, 1.89, 25.47], [4.2, 3.98, 24.92], [2.1, 4.02, 24.68], [0.0, 5.99, 24.24], [2.1, 6.13, 24.15], [2.1, 1.44, 23.44], [4.2, 1.28, 23.39], [2.1, 3.31, 22.68], [4.2, 5.31, 22.07], [2.1, 5.28, 22.16], [2.1, 0.66, 21.27], [4.19, 0.55, 20.44], [2.1, 2.69, 20.63], [0.0, 2.74, 20.55], [0.0, 4.88, 19.94], [2.1, 4.78, 20.08], [4.2, 6.91, 33.1], [2.1, 8.85, 32.46], [0.0, 8.71, 32.33], [0.0, 10.77, 32.07], [2.1, 10.72, 31.54], [4.19, 12.73, 31.51], [2.09, 12.77, 31.02], [2.1, 8.1, 30.39], [4.2, 7.99, 30.43], [2.1, 10.1, 29.71], [4.2, 12.16, 29.06], [2.1, 12.04, 28.93], [2.1, 7.34, 28.27], [0.0, 7.41, 28.24], [2.09, 9.42, 27.73], [4.2, 9.45, 27.53], [0.0, 11.58, 26.98], [2.1, 11.42, 26.84], [4.2, 6.73, 26.23], [2.1, 8.77, 25.61], [4.2, 8.63, 25.47], [4.2, 10.76, 24.93], [2.1, 10.87, 24.81], [0.0, 12.82, 24.26], [2.1, 12.81, 23.94], [2.1, 8.4, 23.47], [4.2, 8.07, 23.48], [2.1, 10.22, 22.88], [4.2, 12.24, 21.84], [2.1, 12.11, 21.84], [2.1, 7.4, 21.56], [0.0, 7.4, 21.55], [2.1, 8.62, 19.89], [4.19, 8.78, 20.07], [4.2, 10.83, 20.23], [2.1, 10.65, 20.33]], "relaxed_positions_A": [[2.1, 3.85, 7.33], [4.2, 0.77, 7.22], [2.1, 1.55, 8.41], [4.2, 2.94, 8.41], [4.19, 0.68, 9.68], [2.1, 3.68, 9.7], [4.2, 2.96, 10.96], [2.1, 1.54, 10.98], [2.1, 3.82, 12.23], [0.0, 0.81, 12.23], [2.1, 1.58, 13.48], [-0.0, 2.99, 13.54], [-0.0, 0.72, 14.73], [2.1, 3.71, 14.85], [-0.0, 3.03, 16.15], [2.1, 1.6, 16.01], [2.1, 3.75, 17.58], [-0.0, 0.81, 17.15], [2.1, 1.17, 18.51], [-0.0, 2.47, 18.69], [2.1, 8.34, 7.33], [4.2, 5.26, 7.22], [2.1, 6.04, 8.41], [4.2, 7.43, 8.41], [4.19, 5.17, 9.68], [2.1, 8.18, 9.7], [4.2, 7.45, 10.96], [2.1, 6.03, 10.98], [2.1, 8.31, 12.23], [0.0, 5.31, 12.23], [2.1, 6.01, 13.51], [-0.0, 7.44, 13.49], [-0.0, 5.18, 14.78], [2.1, 8.12, 14.74], [-0.0, 7.44, 16.06], [2.1, 5.97, 16.1], [2.1, 8.34, 17.18], [-0.0, 5.33, 17.37], [2.1, 6.12, 18.56], [4.2, 7.48, 18.66], [2.1, 12.84, 7.33], [4.2, 9.75, 7.22], [2.1, 10.54, 8.41], [4.2, 11.92, 8.41], [4.19, 9.67, 9.68], [2.1, 12.67, 9.7], [4.2, 11.95, 10.96], [2.1, 10.53, 10.98], [2.1, 12.8, 12.23], [0.0, 9.8, 12.23], [2.1, 10.51, 13.47], [-0.0, 11.94, 13.47], [-0.0, 9.63, 14.76], [2.1, 12.69, 14.66], [-0.0, 11.95, 15.94], [2.1, 10.52, 15.93], [2.1, 12.79, 17.05], [-0.0, 9.86, 17.33], [2.1, 10.78, 18.36], [-0.0, 12.48, 18.56], [4.2, -0.03, 33.05], [2.1, 1.9, 32.42], [0.0, 1.77, 32.28], [0.0, 3.82, 32.02], [2.1, 3.77, 31.5], [4.19, 5.79, 31.46], [2.09, 5.83, 30.97], [2.1, 1.16, 30.34], [4.2, 1.05, 30.38], [2.1, 3.15, 29.67], [4.2, 5.21, 29.02], [2.1, 5.1, 28.88], [2.1, 0.39, 28.22], [0.0, 0.47, 28.19], [2.1, 2.47, 27.69], [4.2, 2.51, 27.48], [0.0, 4.63, 26.94], [2.1, 4.48, 26.8], [4.2, 13.27, 26.18], [2.1, 1.83, 25.57], [4.2, 1.68, 25.42], [4.2, 3.8, 24.88], [2.1, 3.82, 24.64], [-0.0, 5.82, 24.19], [2.1, 5.9, 24.02], [2.1, 1.24, 23.38], [4.2, 1.06, 23.3], [2.1, 3.14, 22.67], [4.2, 5.12, 22.07], [2.1, 5.08, 22.01], [2.1, 0.46, 21.32], [4.2, 0.49, 20.68], [2.1, 2.51, 20.64], [-0.0, 2.63, 20.59], [-0.0, 4.75, 19.89], [2.1, 4.57, 19.86], [4.2, 6.7, 33.05], [2.1, 8.64, 32.42], [0.0, 8.51, 32.28], [0.0, 10.56, 32.02], [2.1, 10.51, 31.5], [4.19, 12.52, 31.46], [2.09, 12.57, 30.97], [2.1, 7.89, 30.34], [4.2, 7.79, 30.38], [2.1, 9.89, 29.67], [4.2, 11.95, 29.02], [2.1, 11.83, 28.88], [2.1, 7.13, 28.22], [0.0, 7.21, 28.19], [2.1, 9.21, 27.69], [4.2, 9.25, 27.48], [0.0, 11.37, 26.94], [2.1, 11.22, 26.8], [4.2, 6.53, 26.18], [2.1, 8.57, 25.57], [4.2, 8.42, 25.42], [4.2, 10.55, 24.9], [2.1, 10.6, 24.68], [-0.0, 12.58, 24.17], [2.1, 12.68, 24.11], [2.1, 8.12, 23.46], [4.2, 7.84, 23.37], [2.1, 9.91, 22.71], [4.2, 12.02, 21.93], [2.1, 11.78, 22.1], [2.1, 7.2, 21.46], [-0.0, 7.19, 21.38], [2.1, 8.65, 19.97], [4.2, 8.8, 20.15], [4.2, 10.83, 20.2], [2.1, 10.71, 20.23]], "largest_force_eV_per_A": 0.066}, "run_times": ["structure search with the learned potential PET-MAD and D3 (132 atoms): 432 s on 16 vCPUs (AMD EPYC).", "r²SCAN+rVV10 relaxation of a slab in our DFT code, 7 runs (60 to 132 atoms): 91 to 1,002 s each on 16 vCPUs (AMD EPYC, Intel Xeon).", "r²SCAN+rVV10 single point of a slab in our DFT code, 3 runs (132 atoms): 245 to 355 s each on 60 vCPUs (AMD EPYC, Intel Xeon).", "r²SCAN+rVV10 single point of a slab in our DFT code, 4 runs (60 to 72 atoms): 84 to 130 s each on 16 vCPUs (AMD EPYC, Intel Xeon)."]}